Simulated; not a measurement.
{"formula": "CoSn4Bi", "space_group": "C2/c", "property": "orbital make-up of the electronic states", "method": {"name": "r²SCAN, with Löwdin's projections of the states", "program": "our DFT code", "known_error": "In our tests on 61 crystals, our DFT code and VASP agreed within 0.05 eV on a centre and 1 point on a share nine times in ten, but another choice of orbitals often changes a share by 10 to 60% of itself, and typically moves a centre by 0.1 eV, or by 0.3 for an early metal's d and 0.7 for a metal's p."}, "notes": ["Our DFT code projects the states on free atoms' orbitals, made orthogonal by Löwdin's method, and our own script averages over energy, so counts and shares are approximate.", "A shell's centre is the mean energy of the middle 80% of its filled states, over all its element's atoms, and its marks are the means around their 10% and 90% points. Its count includes its share of the bonds, so a formally empty shell has one too.", "Energies are from the Fermi level, and states are counted down to −12 eV, or −17 for Sn 5s, Sn 5p, Bi 6s and Bi 6p. A shell may have gaps between its marks, so its centre is a mean and needn't be a level. Weight in a distant band can pull a mark far out, and the centre too.", "Densities of states are of both spins, and are converged to about 5%, except beside narrow peaks and in dips. Those at the Fermi level are averaged over about 0.1 eV, so beside a steep edge they take in its tail.", "The rest of the states lies in shells that aren't named, such as most elements' outer s, or in no orbital, as between the atoms. Most metals' empty p shells aren't projected on, so their neighbours' counts and shares take in part of that weight.", "These states are calculated without spin–orbit coupling, which would split Bi 6p and Sn 5p.", "The remaining notes are on the crystal's structure and ground state.", "r²SCAN puts the magnetic metals Cr, Fe and Co too low in energy beside many of their compounds, so one that has been made can seem unstable, most of all where that element is among its competing phases. r²SCAN puts grey tin, the reference for Sn, about 0.1 eV per atom too far below white tin, the metal (against the real difference in Mehl et al., arXiv:2010.07168). So a metal's formation energy can be about 0.1 eV too high for each Sn atom, as our fit to measured intermetallics also finds, with a wide scatter. That changes its energy above the hull only where elemental Sn is a competing phase.", "r²SCAN can give a metal moments that are too large, or that the real one lacks, and can choose the wrong order."], "caution": "The crystal's structure or ground state is in some doubt; see the notes after the results.", "structure": {"cell": {"a": 9.156, "b": 13.796, "c": 5.522, "beta": 115.75}, "sites": [["Co", "4e", 0, 0.0097, 0.25], ["Sn", "8f", 0.1102, 0.1555, 0.592], ["Sn", "8f", 0.2432, 0.439, 0.8271], ["Bi", "4e", 0, 0.3578, 0.25]], "relaxed_in": "r²SCAN", "starting_structure": "a calculated one from the Alexandria database"}, "values": {"filled_shells": {"Co 3d": {"electrons_per_atom": 8.0, "centre_eV": -1.68, "lower_mark_eV": -3.5, "upper_mark_eV": -0.6}, "Sn 5s": {"electrons_per_atom": 1.6, "centre_eV": -6.73, "lower_mark_eV": -10.0, "upper_mark_eV": -1.9}, "Sn 5p": {"electrons_per_atom": 2.4, "centre_eV": -3.27, "lower_mark_eV": null, "upper_mark_eV": -0.7}, "Bi 6s": {"electrons_per_atom": 1.9, "centre_eV": -10.89, "lower_mark_eV": -12.1, "upper_mark_eV": -5.2}, "Bi 6p": {"electrons_per_atom": 3.0, "centre_eV": -2.86, "lower_mark_eV": -7.1, "upper_mark_eV": -0.6}}, "states_at_the_fermi_level_per_eV_per_atom": 0.55, "mean_states_per_eV_per_atom_in_ranges_from_the_fermi_level": {"−1.5 to 0 eV": 0.82, "−0.3 to 0 eV": 0.54, "0 to 0.3 eV": 0.52, "0 to 1.5 eV": 0.52}, "shares_at_the_fermi_level_percent": {"Sn 5p": 42, "Co 3d": 28, "Bi 6p": 16, "Sn 5s": 10, "Bi 6s": 1, "the rest": 3}, "states_at_the_fermi_level_per_eV_per_atom_of_its_element": {"Co 3d": 0.91, "Sn 5s": 0.081, "Sn 5p": 0.35, "Bi 6s": 0.045, "Bi 6p": 0.52}}, "ground_state": {"method": "r²SCAN", "program": "our DFT code", "energy_above_hull_meV_per_atom": 197, "magnetic_order": "ferromagnetic", "kind_of_order_is_decided_in_this_method": false}, "notes_on_the_results": {"notes": ["Part of Sn 5p lies far down, among the s bands, which pull its lower mark down to −8.8 eV, so that isn't given as a value.", "Within 1.5 eV of the Fermi level the density of states, per eV and atom and averaged over about 0.1 eV, is highest (1.14) at −1.25 eV. Within 1.5 eV of the Fermi level it is lowest (0.47) at +1.30 eV.", "The remaining notes are on the crystal's structure and ground state.", "The magnetic order is undecided, since the lowest states are too close to rank with confidence."]}, "run_times": {"this_property": ["Our DFT code, r²SCAN single point with density of states (12 atoms, 175 k-points, 1,300-point k-mesh for the density of states, spin-polarised): 1.9 min on 16 vCPUs (AMD EPYC)."]}}